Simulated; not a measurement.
{"series": "NH₃ splitting across the bonds of borosilicate glass with four B to 15 Si", "what_changes": "the bond", "about": "These values are gathered from the members' own records, and the series may have further members that aren't given here. A pair of members is compared in the methods that have both. The methods disagree on it if two put it in opposite orders, each by more than any stated margin, and it's otherwise too close to tell if one is within that margin. Signs are counted likewise. A percentage is null where the mean size is within the margin. Agreement between methods doesn't show that they're right.", "quantities": [{"quantity": "the lowest top over the free gas, in eV", "methods_and_checks": ["Plane-wave PAW DFT in VASP 6.6.1, at Γ, in periodic amorphous cells with no surface, which a learned potential quenched or annealed and DFT relaxed. The learned potential PET-MAD searched the bonds, and r²SCAN+rVV10 repeated a few. The other methods are single points at its structures. A molecule H–Y splits across a bond M–X, to give M–Y and X–H. It reacts, with no second one to help it, and energies have no zero-point term. A top is a path's highest saddle, and its barrier counts from the lowest minimum found before it, inside the film. A lowest value is among the few bonds that DFT repeated, and a typical one is a mean over about three near the potential's median. Energies over the free gas include the strain of making room in a cell of fixed volume, which a surface would spare, and which can outweigh the bonds' own energies in a dense film or for a large molecule. At a metal, Y usually ends among several cations, of which M is only one and needn't be the nearest, so a film's different bonds can give much the same products. In a silicate X may have no second Si, so that the reaction there cuts no bridge between two Si. These reactions missed our thin check against measurements: the lowest energies of reaction were about 1.1 eV (530%) too low, the measured ones lay between our lowest and typical ones, and one of three orders was wrong. In small molecules all four functionals put such tops about 0.2 eV (15%) under CCSD(T)'s, so their agreement doesn't bound the error. A typical value is also unsure by about 0.2 eV (11 to 27%), from the choice of bonds. In films with a metal, a harder search moved values by up to 0.4 eV (about half their size), and a large molecule's typical ones by far more."], "members": [{"member": "B–O", "r²SCAN+rVV10": 0.29, "r²SCAN": 0.52, "rev-vdW-DF2": 0.34, "PBE0-D3(BJ)": 0.32}, {"member": "Si–O", "r²SCAN+rVV10": 0.27, "r²SCAN": 0.53, "rev-vdW-DF2": 0.35, "PBE0-D3(BJ)": 0.3}], "agreement": {"margin": 0.1, "all methods": {"on_each_member's_sign": {"agree": 2, "disagree": 0}, "on_each_pair's_order": {"agree": 0, "disagree": 0, "too_close_to_tell": 1}}, "r²SCAN against r²SCAN+rVV10": {"on_each_member's_sign": {"agree": 2, "disagree": 0}, "on_each_pair's_order": {"agree": 0, "disagree": 0, "too_close_to_tell": 1}, "mean_difference": 0.245, "mean_absolute_difference_as_percent_of_the_mean_size": 87.5, "mean_absolute_difference_in_changes_between_members_as_percent_of_their_mean_size": null}, "rev-vdW-DF2 against r²SCAN+rVV10": {"on_each_member's_sign": {"agree": 2, "disagree": 0}, "on_each_pair's_order": {"agree": 0, "disagree": 0, "too_close_to_tell": 1}, "mean_difference": 0.065, "mean_absolute_difference_as_percent_of_the_mean_size": 23.2, "mean_absolute_difference_in_changes_between_members_as_percent_of_their_mean_size": null}, "PBE0-D3(BJ) against r²SCAN+rVV10": {"on_each_member's_sign": {"agree": 2, "disagree": 0}, "on_each_pair's_order": {"agree": 0, "disagree": 0, "too_close_to_tell": 1}, "mean_difference": 0.03, "mean_absolute_difference_as_percent_of_the_mean_size": 10.7, "mean_absolute_difference_in_changes_between_members_as_percent_of_their_mean_size": null}}}, {"quantity": "the barrier at the bond with the lowest top, in eV", "methods_and_checks": ["Plane-wave PAW DFT in VASP 6.6.1, at Γ, in periodic amorphous cells with no surface, which a learned potential quenched or annealed and DFT relaxed. The learned potential PET-MAD searched the bonds, and r²SCAN+rVV10 repeated a few. The other methods are single points at its structures. A molecule H–Y splits across a bond M–X, to give M–Y and X–H. It reacts, with no second one to help it, and energies have no zero-point term. A top is a path's highest saddle, and its barrier counts from the lowest minimum found before it, inside the film. A lowest value is among the few bonds that DFT repeated, and a typical one is a mean over about three near the potential's median. Energies over the free gas include the strain of making room in a cell of fixed volume, which a surface would spare, and which can outweigh the bonds' own energies in a dense film or for a large molecule. At a metal, Y usually ends among several cations, of which M is only one and needn't be the nearest, so a film's different bonds can give much the same products. In a silicate X may have no second Si, so that the reaction there cuts no bridge between two Si. These reactions missed our thin check against measurements: the lowest energies of reaction were about 1.1 eV (530%) too low, the measured ones lay between our lowest and typical ones, and one of three orders was wrong. In small molecules all four functionals put such tops about 0.2 eV (15%) under CCSD(T)'s, so their agreement doesn't bound the error. A typical value is also unsure by about 0.2 eV (11 to 27%), from the choice of bonds. In films with a metal, a harder search moved values by up to 0.4 eV (about half their size), and a large molecule's typical ones by far more."], "members": [{"member": "B–O", "r²SCAN+rVV10": 1.35, "r²SCAN": 1.35, "rev-vdW-DF2": 1.32, "PBE0-D3(BJ)": 1.4}, {"member": "Si–O", "r²SCAN+rVV10": 0.58, "r²SCAN": 0.57, "rev-vdW-DF2": 0.55, "PBE0-D3(BJ)": 0.57}], "agreement": {"margin": 0.1, "all methods": {"on_each_member's_sign": {"agree": 2, "disagree": 0}, "on_each_pair's_order": {"agree": 1, "disagree": 0}}, "r²SCAN against r²SCAN+rVV10": {"on_each_member's_sign": {"agree": 2, "disagree": 0}, "on_each_pair's_order": {"agree": 1, "disagree": 0}, "mean_difference": -0.005, "mean_absolute_difference_as_percent_of_the_mean_size": 0.5, "mean_absolute_difference_in_changes_between_members_as_percent_of_their_mean_size": 1.3}, "rev-vdW-DF2 against r²SCAN+rVV10": {"on_each_member's_sign": {"agree": 2, "disagree": 0}, "on_each_pair's_order": {"agree": 1, "disagree": 0}, "mean_difference": -0.03, "mean_absolute_difference_as_percent_of_the_mean_size": 3.1, "mean_absolute_difference_in_changes_between_members_as_percent_of_their_mean_size": 0.0}, "PBE0-D3(BJ) against r²SCAN+rVV10": {"on_each_member's_sign": {"agree": 2, "disagree": 0}, "on_each_pair's_order": {"agree": 1, "disagree": 0}, "mean_difference": 0.02, "mean_absolute_difference_as_percent_of_the_mean_size": 3.1, "mean_absolute_difference_in_changes_between_members_as_percent_of_their_mean_size": 7.8}}}, {"quantity": "the lowest energy of reaction, in eV", "methods_and_checks": ["Plane-wave PAW DFT in VASP 6.6.1, at Γ, in periodic amorphous cells with no surface, which a learned potential quenched or annealed and DFT relaxed. The learned potential PET-MAD searched the bonds, and r²SCAN+rVV10 repeated a few. The other methods are single points at its structures. A molecule H–Y splits across a bond M–X, to give M–Y and X–H. It reacts, with no second one to help it, and energies have no zero-point term. A top is a path's highest saddle, and its barrier counts from the lowest minimum found before it, inside the film. A lowest value is among the few bonds that DFT repeated, and a typical one is a mean over about three near the potential's median. Energies over the free gas include the strain of making room in a cell of fixed volume, which a surface would spare, and which can outweigh the bonds' own energies in a dense film or for a large molecule. At a metal, Y usually ends among several cations, of which M is only one and needn't be the nearest, so a film's different bonds can give much the same products. In a silicate X may have no second Si, so that the reaction there cuts no bridge between two Si. These reactions missed our thin check against measurements: the lowest energies of reaction were about 1.1 eV (530%) too low, the measured ones lay between our lowest and typical ones, and one of three orders was wrong. In small molecules all four functionals put such tops about 0.2 eV (15%) under CCSD(T)'s, so their agreement doesn't bound the error. A typical value is also unsure by about 0.2 eV (11 to 27%), from the choice of bonds. In films with a metal, a harder search moved values by up to 0.4 eV (about half their size), and a large molecule's typical ones by far more."], "members": [{"member": "B–O", "r²SCAN+rVV10": -0.67, "r²SCAN": -0.47, "rev-vdW-DF2": -0.65, "PBE0-D3(BJ)": -0.66}, {"member": "Si–O", "r²SCAN+rVV10": -0.35, "r²SCAN": -0.12, "rev-vdW-DF2": -0.2, "PBE0-D3(BJ)": -0.35}], "agreement": {"margin": 0.1, "all methods": {"on_each_member's_sign": {"agree": 2, "disagree": 0}, "on_each_pair's_order": {"agree": 1, "disagree": 0}}, "r²SCAN against r²SCAN+rVV10": {"on_each_member's_sign": {"agree": 2, "disagree": 0}, "on_each_pair's_order": {"agree": 1, "disagree": 0}, "mean_difference": 0.215, "mean_absolute_difference_as_percent_of_the_mean_size": 42.2, "mean_absolute_difference_in_changes_between_members_as_percent_of_their_mean_size": 9.4}, "rev-vdW-DF2 against r²SCAN+rVV10": {"on_each_member's_sign": {"agree": 2, "disagree": 0}, "on_each_pair's_order": {"agree": 1, "disagree": 0}, "mean_difference": 0.085, "mean_absolute_difference_as_percent_of_the_mean_size": 16.7, "mean_absolute_difference_in_changes_between_members_as_percent_of_their_mean_size": 40.6}, "PBE0-D3(BJ) against r²SCAN+rVV10": {"on_each_member's_sign": {"agree": 2, "disagree": 0}, "on_each_pair's_order": {"agree": 1, "disagree": 0}, "mean_difference": 0.005, "mean_absolute_difference_as_percent_of_the_mean_size": 1.0, "mean_absolute_difference_in_changes_between_members_as_percent_of_their_mean_size": 3.1}}}, {"quantity": "a typical top over the free gas, in eV", "methods_and_checks": ["Plane-wave PAW DFT in VASP 6.6.1, at Γ, in periodic amorphous cells with no surface, which a learned potential quenched or annealed and DFT relaxed. The learned potential PET-MAD searched the bonds, and r²SCAN+rVV10 repeated a few. The other methods are single points at its structures. A molecule H–Y splits across a bond M–X, to give M–Y and X–H. It reacts, with no second one to help it, and energies have no zero-point term. A top is a path's highest saddle, and its barrier counts from the lowest minimum found before it, inside the film. A lowest value is among the few bonds that DFT repeated, and a typical one is a mean over about three near the potential's median. Energies over the free gas include the strain of making room in a cell of fixed volume, which a surface would spare, and which can outweigh the bonds' own energies in a dense film or for a large molecule. At a metal, Y usually ends among several cations, of which M is only one and needn't be the nearest, so a film's different bonds can give much the same products. In a silicate X may have no second Si, so that the reaction there cuts no bridge between two Si. These reactions missed our thin check against measurements: the lowest energies of reaction were about 1.1 eV (530%) too low, the measured ones lay between our lowest and typical ones, and one of three orders was wrong. In small molecules all four functionals put such tops about 0.2 eV (15%) under CCSD(T)'s, so their agreement doesn't bound the error. A typical value is also unsure by about 0.2 eV (11 to 27%), from the choice of bonds. In films with a metal, a harder search moved values by up to 0.4 eV (about half their size), and a large molecule's typical ones by far more."], "members": [{"member": "B–O", "note": "It's over 3 bonds.", "r²SCAN+rVV10": 0.77, "r²SCAN": 1.0, "rev-vdW-DF2": 0.76, "PBE0-D3(BJ)": 0.79}, {"member": "Si–O", "note": "It's over 3 bonds.", "r²SCAN+rVV10": 1.51, "r²SCAN": 1.76, "rev-vdW-DF2": 1.44, "PBE0-D3(BJ)": 1.58}], "agreement": {"margin": 0.1, "all methods": {"on_each_member's_sign": {"agree": 2, "disagree": 0}, "on_each_pair's_order": {"agree": 1, "disagree": 0}}, "r²SCAN against r²SCAN+rVV10": {"on_each_member's_sign": {"agree": 2, "disagree": 0}, "on_each_pair's_order": {"agree": 1, "disagree": 0}, "mean_difference": 0.24, "mean_absolute_difference_as_percent_of_the_mean_size": 21.1, "mean_absolute_difference_in_changes_between_members_as_percent_of_their_mean_size": 2.7}, "rev-vdW-DF2 against r²SCAN+rVV10": {"on_each_member's_sign": {"agree": 2, "disagree": 0}, "on_each_pair's_order": {"agree": 1, "disagree": 0}, "mean_difference": -0.04, "mean_absolute_difference_as_percent_of_the_mean_size": 3.5, "mean_absolute_difference_in_changes_between_members_as_percent_of_their_mean_size": 8.1}, "PBE0-D3(BJ) against r²SCAN+rVV10": {"on_each_member's_sign": {"agree": 2, "disagree": 0}, "on_each_pair's_order": {"agree": 1, "disagree": 0}, "mean_difference": 0.045, "mean_absolute_difference_as_percent_of_the_mean_size": 3.9, "mean_absolute_difference_in_changes_between_members_as_percent_of_their_mean_size": 6.8}}}, {"quantity": "a typical barrier, in eV", "methods_and_checks": ["Plane-wave PAW DFT in VASP 6.6.1, at Γ, in periodic amorphous cells with no surface, which a learned potential quenched or annealed and DFT relaxed. The learned potential PET-MAD searched the bonds, and r²SCAN+rVV10 repeated a few. The other methods are single points at its structures. A molecule H–Y splits across a bond M–X, to give M–Y and X–H. It reacts, with no second one to help it, and energies have no zero-point term. A top is a path's highest saddle, and its barrier counts from the lowest minimum found before it, inside the film. A lowest value is among the few bonds that DFT repeated, and a typical one is a mean over about three near the potential's median. Energies over the free gas include the strain of making room in a cell of fixed volume, which a surface would spare, and which can outweigh the bonds' own energies in a dense film or for a large molecule. At a metal, Y usually ends among several cations, of which M is only one and needn't be the nearest, so a film's different bonds can give much the same products. In a silicate X may have no second Si, so that the reaction there cuts no bridge between two Si. These reactions missed our thin check against measurements: the lowest energies of reaction were about 1.1 eV (530%) too low, the measured ones lay between our lowest and typical ones, and one of three orders was wrong. In small molecules all four functionals put such tops about 0.2 eV (15%) under CCSD(T)'s, so their agreement doesn't bound the error. A typical value is also unsure by about 0.2 eV (11 to 27%), from the choice of bonds. In films with a metal, a harder search moved values by up to 0.4 eV (about half their size), and a large molecule's typical ones by far more."], "members": [{"member": "B–O", "note": "It's over 3 bonds.", "r²SCAN+rVV10": 1.69, "r²SCAN": 1.69, "rev-vdW-DF2": 1.66, "PBE0-D3(BJ)": 1.72}, {"member": "Si–O", "note": "It's over 3 bonds.", "r²SCAN+rVV10": 2.02, "r²SCAN": 2.06, "rev-vdW-DF2": 1.93, "PBE0-D3(BJ)": 2.07}], "agreement": {"margin": 0.1, "all methods": {"on_each_member's_sign": {"agree": 2, "disagree": 0}, "on_each_pair's_order": {"agree": 1, "disagree": 0}}, "r²SCAN against r²SCAN+rVV10": {"on_each_member's_sign": {"agree": 2, "disagree": 0}, "on_each_pair's_order": {"agree": 1, "disagree": 0}, "mean_difference": 0.02, "mean_absolute_difference_as_percent_of_the_mean_size": 1.1, "mean_absolute_difference_in_changes_between_members_as_percent_of_their_mean_size": 12.1}, "rev-vdW-DF2 against r²SCAN+rVV10": {"on_each_member's_sign": {"agree": 2, "disagree": 0}, "on_each_pair's_order": {"agree": 1, "disagree": 0}, "mean_difference": -0.06, "mean_absolute_difference_as_percent_of_the_mean_size": 3.2, "mean_absolute_difference_in_changes_between_members_as_percent_of_their_mean_size": 18.2}, "PBE0-D3(BJ) against r²SCAN+rVV10": {"on_each_member's_sign": {"agree": 2, "disagree": 0}, "on_each_pair's_order": {"agree": 1, "disagree": 0}, "mean_difference": 0.04, "mean_absolute_difference_as_percent_of_the_mean_size": 2.2, "mean_absolute_difference_in_changes_between_members_as_percent_of_their_mean_size": 6.1}}}, {"quantity": "a typical energy of reaction, in eV", "methods_and_checks": ["Plane-wave PAW DFT in VASP 6.6.1, at Γ, in periodic amorphous cells with no surface, which a learned potential quenched or annealed and DFT relaxed. The learned potential PET-MAD searched the bonds, and r²SCAN+rVV10 repeated a few. The other methods are single points at its structures. A molecule H–Y splits across a bond M–X, to give M–Y and X–H. It reacts, with no second one to help it, and energies have no zero-point term. A top is a path's highest saddle, and its barrier counts from the lowest minimum found before it, inside the film. A lowest value is among the few bonds that DFT repeated, and a typical one is a mean over about three near the potential's median. Energies over the free gas include the strain of making room in a cell of fixed volume, which a surface would spare, and which can outweigh the bonds' own energies in a dense film or for a large molecule. At a metal, Y usually ends among several cations, of which M is only one and needn't be the nearest, so a film's different bonds can give much the same products. In a silicate X may have no second Si, so that the reaction there cuts no bridge between two Si. These reactions missed our thin check against measurements: the lowest energies of reaction were about 1.1 eV (530%) too low, the measured ones lay between our lowest and typical ones, and one of three orders was wrong. In small molecules all four functionals put such tops about 0.2 eV (15%) under CCSD(T)'s, so their agreement doesn't bound the error. A typical value is also unsure by about 0.2 eV (11 to 27%), from the choice of bonds. In films with a metal, a harder search moved values by up to 0.4 eV (about half their size), and a large molecule's typical ones by far more."], "members": [{"member": "B–O", "note": "It's over 3 bonds.", "r²SCAN+rVV10": 0.19, "r²SCAN": 0.42, "rev-vdW-DF2": 0.23, "PBE0-D3(BJ)": 0.24}, {"member": "Si–O", "note": "It's over 3 bonds.", "r²SCAN+rVV10": 0.89, "r²SCAN": 1.15, "rev-vdW-DF2": 0.91, "PBE0-D3(BJ)": 0.95}], "agreement": {"margin": 0.1, "all methods": {"on_each_member's_sign": {"agree": 2, "disagree": 0}, "on_each_pair's_order": {"agree": 1, "disagree": 0}}, "r²SCAN against r²SCAN+rVV10": {"on_each_member's_sign": {"agree": 2, "disagree": 0}, "on_each_pair's_order": {"agree": 1, "disagree": 0}, "mean_difference": 0.245, "mean_absolute_difference_as_percent_of_the_mean_size": 45.4, "mean_absolute_difference_in_changes_between_members_as_percent_of_their_mean_size": 4.3}, "rev-vdW-DF2 against r²SCAN+rVV10": {"on_each_member's_sign": {"agree": 2, "disagree": 0}, "on_each_pair's_order": {"agree": 1, "disagree": 0}, "mean_difference": 0.03, "mean_absolute_difference_as_percent_of_the_mean_size": 5.6, "mean_absolute_difference_in_changes_between_members_as_percent_of_their_mean_size": 2.9}, "PBE0-D3(BJ) against r²SCAN+rVV10": {"on_each_member's_sign": {"agree": 2, "disagree": 0}, "on_each_pair's_order": {"agree": 1, "disagree": 0}, "mean_difference": 0.055, "mean_absolute_difference_as_percent_of_the_mean_size": 10.2, "mean_absolute_difference_in_changes_between_members_as_percent_of_their_mean_size": 1.4}}}]}